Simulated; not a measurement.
{"formula": "Ca2CrVO7", "space_group": "Cm", "property": "surface energy and band edges", "of": {"face": "(2 0 -1)", "terminations": ["2 O, with CrO at 0.68 Å beneath it as cut", "O, with 2 O at 0.73 Å beneath it as cut"]}, "method": {"name": "r²SCAN+U (U = 1 eV on Cr and 1 eV on V) on a slab", "program": "dft"}, "notes": ["The cut breaks 7.9 Ca–O (2.38 to 2.39 Å) and 2.0 V–O (1.76 Å) bonds per nm², for the two new faces together.", "The slab's two sides differ, so its energy and stress are their means, and any pair of numbers is in the order of the terminations.", "With a U, the d or f electrons at a face may have several states, and no other was sought.", "The slab is bare and stoichiometric. A learned potential (PET-OMat) chose its cut.", "The remaining notes are on the crystal's structure and ground state.", "r²SCAN+U can choose the wrong magnetic order, or give one to a crystal that really has none."], "caution": "Some of these results are doubtful; see the notes after them.", "values": {"mean_surface_energy_J_per_m2": null, "ionisation_energy_eV": null, "electron_affinity_eV": null}, "structure": {"cell": {"a": 7.193, "b": 9.232, "c": 4.946, "beta": 101.7}, "sites": [["Ca", "4b", 0, 0.1969, 0], ["Cr", "2a", 0.2704, 0, 0.5884], ["V", "2a", 0.7221, 0, 0.4153], ["O", "2a", 0.1197, 0, 0.2867], ["O", "2a", 0.4969, 0, 0.5042], ["O", "2a", 0.8853, 0, 0.7145], ["O", "4b", 0.2418, 0.3495, 0.226], ["O", "4b", 0.2611, 0.1479, 0.7846]], "relaxed_in": "r²SCAN+U (U = 1 eV on Cr and 1 eV on V)", "starting_structure": "a calculated one from the Open Quantum Materials Database", "slab": {"atoms": 66, "thickness_A": 19.0, "surface_cell": {"a": 7.18, "b": 7.18, "gamma": 80.1}}}, "ground_state": {"method": "r²SCAN+U", "program": "dft", "energy_above_hull_meV_per_atom": 53, "magnetic_order": "ferromagnetic", "kind_of_order_is_decided_in_this_method": false}, "notes_on_the_results": {"notes": ["Those differ slightly, which adds to the error of any difference between the runs, and can by itself fail a check.", "As cut, the slab has an electric field inside, from a polar cut or from charge that passes between its sides, and it wasn't relaxed. Another termination of this face needn't have one. Such a field tilts a slab's levels, and makes its energy depend on its thickness. So its figures are unreliable, and none is given as a value.", "The remaining notes are on the crystal's structure and ground state.", "The magnetic order is undecided, since the lowest states are too close to rank with confidence.", "The gap depends on the order: in r²SCAN+U and on the same k-points, another state, with opposed spins and no net moment, has a gap that is 0.23 eV wider.", "In our tests on oxides of tetravalent or pentavalent Cr, so narrow a gap in r²SCAN with a U was typically a quarter of HSE06's. So it may be several times too narrow, though the only one that we could set against measurement was too wide."], "on_the_method": {"known_error": "None applies, since it gives no value."}}, "run_times": {"this_property": ["The learned potential PET-OMat, first guess at the structure, which DFT may not use (11 atoms): 6 s on 4 vCPUs (AMD EPYC).", "The learned potential PET-OMat, screening and relaxations of candidate slabs, 5 runs (at most 96 atoms): from 73 s (1 face) to 8.0 min (14 faces) on 16 vCPUs (AMD EPYC), summing to 15 min.", "r²SCAN+U single point, 27 runs (spin-polarised): from 18 s (11 atoms, 176 k-points) to 30 min (88 atoms, 48 k-points, cell with vacuum) on 16 vCPUs (Intel Xeon), summing to 3.6 h.", "r²SCAN+U single point (33 atoms, 30 k-points, spin-polarised, cell with vacuum): 3.3 min on 16 vCPUs (Intel Xeon).", "r²SCAN+U single point (88 atoms, 48 k-points, spin-polarised, cell with vacuum): 56 min on 32 vCPUs (Intel Xeon).", "r²SCAN+U relaxation in a fixed cell, 16 runs (spin-polarised): from 32 s (11 atoms, 192 k-points, 6 steps) to 30 min (88 atoms, 24 k-points, cell with vacuum, 12 steps) on 16 vCPUs, summing to 2.6 h.", "r²SCAN+U single point with band energies, 4 runs (spin-polarised, cell with vacuum): from 4.1 min (55 atoms, 24 k-points, bands at 29 k-points) to 28 min (88 atoms, 48 k-points, bands at 17 k-points) on 16 vCPUs (Intel Xeon), summing to 67 min.", "r²SCAN+U single point with band energies, 2 runs (11 atoms, bands at 1 k-point, spin-polarised): 19 s (54 k-points) and 31 s (135 k-points) on 4 vCPUs (Intel Xeon).", "HSE06 single point with band energies (11 atoms, 54 k-points, bands at 3 k-points, spin-polarised): 52 s on 16 vCPUs (Intel Xeon).", "HSE06 single point, 2 runs (spin-polarised, cell with vacuum): 29 min (33 atoms, 12 k-points) and 2.7 h (44 atoms, 9 k-points) on 16 vCPUs (Intel Xeon).", "HSE06 single point, unfinished (55 atoms, 6 k-points, spin-polarised, cell with vacuum): 5.0 h on 16 vCPUs (Intel Xeon).", "Together these used 283 vCPU-hours.", "These runs were for 8 cuts of its faces together."]}}